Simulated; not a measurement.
{"formula": "Fe3O4", "space_group": "Fd-3m", "property": "surface energy and work function", "of": {"face": "(1 0 0)", "terminations": ["Fe, with Fe2O4 at 1.04 Å beneath it as cut", "Fe2O4, with Fe at 1.04 Å beneath it as cut"]}, "method": {"name": "r²SCAN on a slab", "program": "dft", "known_error": "In our r²SCAN tests on four faces of Fe and Ni, work functions were 0.25 to 1.0 eV too low, and Fe's mean surface energy matched measurement; other magnets' are untested."}, "notes": ["The slab was started in the crystal's magnetic order, and no other was tried at the face.", "The surface stress is rough: in our test on one face of a metal, it went from 0.8 to 1.9 N/m with the mesh and the thickness.", "The moments are sizes, for each element's outermost atoms, however deep those lie. Each is within a sphere whose radius is about 0.4 of its atom's shortest bond, so a change in that bond at the face changes the value by that alone.", "The cut breaks 17.2 Fe–O (1.88 to 2.05 Å) bonds per nm², for the two new faces together.", "The slab's two sides differ, so its energy and stress are their means, and any pair of numbers is in the order of the terminations.", "The slab's atoms weren't shaken in DFT, so any distortion that orders the orbitals at the face may have been missed. In our tests with a U on six faces whose ions have a choice of orbitals, shaking lowered two surface energies, by 12 and 23%.", "The slab is bare and stoichiometric. A learned potential (PET-OMat) chose its cut and starting positions, from which r²SCAN relaxed it, with its middle held. A reconstruction may have been missed, and no other thickness was tried.", "The remaining notes are on the crystal's structure and ground state.", "Without a U, r²SCAN can turn an insulating oxide or halide with moments into a metal.", "r²SCAN can give a metal moments that are too large, or that the real one lacks, and can choose the wrong order."], "caution": "Some of these results are doubtful; see the notes after them.", "structure": {"origin_choice": 2, "cell": {"a": 8.354}, "sites": [["Fe", "8a", 0.125, 0.125, 0.125], ["Fe", "16d", 0.5, 0.5, 0.5], ["O", "32e", 0.2547, 0.2547, 0.2547]], "relaxed_in": "r²SCAN", "starting_structure": "a measured one from the Crystallography Open Database", "slab": {"atoms": 42, "thickness_A": 12.5, "surface_cell": {"a": 5.91, "b": 5.91, "gamma": 90.0}}}, "values": {"mean_surface_energy_J_per_m2": 1.24, "work_function_eV": [3.75, 4.84], "mean_tensile_surface_stress_averaged_over_directions_N_per_m": -0.2, "outer_atoms_move_out_from_slab_middle_A": [{"Fe": -0.76}, {"O": -0.07, "Fe": -0.12}], "moment_within_spheres_of_topmost_atoms_μB": [{"Fe": 2.82}, {"Fe": 3.71}], "their_moment_within_spheres_in_the_crystal_μB": [{"Fe": 3.54}, {"Fe": 3.62}]}, "measured": ["The measured work function is 5.2 ± 0.15 eV, on the (100) face, with a distorted surface layer of octahedral iron and oxygen, from the cutoff of photoelectron spectra, on a film (Fonin et al., Physical Review B, 2005).", "A measured value depends on the face, and on how clean and flat the surface was.", "Measured on Fe3O4 (magnetite, Fd-3m): work function 5.2 eV (approximate value)."], "ground_state": {"method": "r²SCAN", "program": "dft", "energy_above_hull_meV_per_atom": 0, "magnetic_order": "ferrimagnetic"}, "notes_on_the_results": {"notes": ["Relaxed in a learned potential, the crystal itself gains a little by distorting, which may have lowered this surface energy by up to 0.06 J/m².", "In r²SCAN+U (U = 2.5 eV on Fe) the crystal has a gap of 0.46 eV. Here it's relaxed and cut without the U, which our slabs keep only for closed shells, or for magnets with a clear gap. The slab's d or f electrons may still have settled in other orbitals than the crystal's, which isn't checked directly.", "Another cut of this face gives 1.17 J/m²."]}, "run_times": {"this_property": ["The learned potential PET-OMat, first guess at the structure, which DFT may not use (14 atoms): 9 s on 4 vCPUs (Intel Xeon).", "The learned potential PET-OMat, screening and relaxations of candidate slabs, 4 runs: from 74 s (at most 96 atoms, 1 face) to 5.2 min (at most 96 atoms, 6 faces) on 16 vCPUs (AMD EPYC), summing to 12 min.", "r²SCAN relaxation in a fixed cell, 6 runs (spin-polarised, cell with vacuum): from 2.1 min (42 atoms, 49 k-points, 8 steps) to 15 min (70 atoms, 28 k-points, 8 steps) on 16 vCPUs (AMD EPYC), summing to 40 min.", "r²SCAN single point, 10 runs (spin-polarised): from 54 s (14 atoms, 1,600 k-points) to 12 min (70 atoms, 60 k-points, cell with vacuum) on 16 vCPUs (AMD EPYC), summing to 38 min.", "Together these used 24 vCPU-hours.", "These runs were for 6 cuts of its faces together."]}}